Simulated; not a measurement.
{"formula": "SrCuCrTe3", "space_group": "P2_1/m", "property": "magnetic ground state among collinear orders", "method": {"name": "r²SCAN+rVV10", "program": "dft", "known_error": "On insulators without a U in our tests, it told rightly whether a magnet has a net moment or is an antiferromagnet in 124 of 135, missed measured ordered moments by 0.4 μB on average, and gave an order to 9 of 22 that really have none. Its competing phases and elements may have used any of our builds. Put on one zero, their energies agreed within 0.13 meV per atom in nine of ten, but about one magnetic run in fifty ended in another state."}, "notes": ["The moments are spins alone, and a site's is that within a sphere whose radius is about 0.4 of its atom's shortest bond.", "A label such as Te1 counts that element's sites, in the structure's order.", "The values with spin–orbit coupling rest on a further run, with no atom moved and the spins started along c. All the others leave it out.", "The ground state's band edges weren't searched for again with spin–orbit coupling, so its gap with that may be too wide. The ground state's two gaps alone don't show whether spin–orbit coupling has inverted the bands."], "caution": "Some of these results are doubtful; see the notes after them.", "structure": {"cell": {"a": 8.383, "b": 4.172, "c": 9.373, "beta": 103.9}, "sites": [["Sr", "2e", 0.1892, 0.25, 0.2595], ["Cu", "2e", 0.0667, 0.25, 0.5746], ["Cr", "2e", 0.6668, 0.25, 0.1537], ["Te", "2e", 0.1199, 0.25, 0.869], ["Te", "2e", 0.5535, 0.25, 0.8537], ["Te", "2e", 0.748, 0.25, 0.4582]], "relaxed_in": "r²SCAN+rVV10", "starting_structure": "a calculated one from the Open Quantum Materials Database"}, "values": {"magnetic_order": "antiferromagnetic", "kind_of_order_is_decided_in_this_method": true, "net_moment_μB_per_formula_unit": 0.0, "site_moments_μB": {"Cr": [3.19, -3.19], "Te1": [0.07, -0.07], "Te2": [0.15, -0.15]}, "with_spin_orbit": {"sizes_of_spin_moments_μB": {"Cr": 3.2}}, "without_it_on_the_same_k_points": {"sizes_of_spin_moments_μB": {"Cr": 3.19}}, "list_of_orders": [{"order": "spins opposed in none of the Cr–Cr pairs at 4.07 Å, none at 7.18 Å and all at 7.76 Å", "energy_meV_per_magnetic_atom": -1.5}, {"order": "the ground state's order (spins opposed in none of the Cr–Cr pairs at 4.07 Å, half at 7.18 Å and all at 7.76 Å)", "energy_meV_per_magnetic_atom": -1.4}, {"order": "parallel spins", "energy_meV_per_magnetic_atom": 0}, {"order": "spins opposed in none of the Cr–Cr pairs at 4.07 Å, half at 7.18 Å and none at 7.76 Å", "energy_meV_per_magnetic_atom": 0.2}, {"order": "spins opposed in all of the Cr–Cr pairs at 4.07 Å, half at 7.18 Å and all at 7.76 Å", "energy_meV_per_magnetic_atom": 32}]}, "ground_state": {"method": "r²SCAN+rVV10", "program": "dft", "energy_above_hull_meV_per_atom": 61}, "notes_on_the_results": {"notes": ["By their coarse meshes of k-points, the list's energies can be several meV off.", "Spins are parallel out to 4.17 Å, and opposed in half of the Cr–Cr pairs at 7.18 Å and in all at 7.76 Å. The spins form (100) layers 2.7 to 5.4 Å apart, two up and two down.", "This is the lowest state found from ten collinear starts. The list's distances and energies, per Cr, are from rougher runs with fewer k-points, on the structure relaxed from parallel spins. With the full k-points, and relaxed only where that promised a gain, this state lies 1.4 meV per Cr below parallel spins. Relaxing this order promised next to no gain, so its structure is the one to which the parallel start relaxed. The order that is lowest in the list has no final run to set against this one, so the pattern of the opposed spins is in doubt. The list leaves out further states, from +15.2 up.", "Calculated moments can open a gap as narrow as this crystal's in one that is really a metal, as r²SCAN's do in TaSe₂, though a real gap may also be wider."]}}